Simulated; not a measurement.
{"material": "amorphous Al₅₅Hf₄₀Sr₅ oxide", "nominal_atomic_percent": {"Al": 20.56, "Hf": 14.95, "O": 62.62, "Sr": 1.87}, "how_its_cells_were_made": "The learned potential PET-MAD-S 1.6 cooled 6 melts of about 100 atoms (starting temperature 3900 to 4500 K) at 86 to 98 K/ps, with its pressure corrected to DFT's, to 45% of their starting temperature, and then to 300 K in a few ps. VASP, in r²SCAN+rVV10 without spin, then relaxed each glass's atoms and volume at 0 K. Springs kept the hot anions from pairing. So fast a quench leaves more disorder than a real glass has, and the composition may really crystallise or unmix.", "cell": "Number 4 of 6. One cell's values scatter about the glass's.", "atoms_in_the_cell": {"Al": 20, "Hf": 15, "O": 62, "Sr": 2}, "structure": {"method": "A learned potential's quench, last relaxed in r²SCAN+rVV10 by our DFT code.", "cubic_cell_side_angstrom": 10.528, "positions_angstrom": {"Al": [[7.74, 2.5, 9.22], [2.12, 9.89, 3.82], [0.07, 6.63, 6.52], [2.45, 7.93, 1.29], [2.08, 0.24, 9.94], [1.6, 3.0, 10.49], [6.46, 7.18, 8.32], [0.95, 7.35, 3.63], [7.7, 9.51, 2.68], [9.02, 0.43, 5.39], [7.37, 2.69, 6.38], [2.6, 4.73, 1.97], [2.0, 9.11, 6.56], [3.88, 1.04, 5.92], [5.41, 4.66, 6.95], [1.24, 4.34, 4.64], [10.21, 9.87, 7.78], [8.47, 5.39, 7.76], [5.99, 1.28, 4.29], [3.27, 7.25, 8.63]], "Hf": [[4.73, 4.08, 4.04], [6.48, 9.99, 7.55], [8.33, 8.16, 10.5], [8.65, 5.21, 0.33], [2.78, 3.94, 7.4], [9.41, 0.55, 0.15], [6.9, 2.19, 1.54], [0.32, 2.11, 2.54], [10.39, 2.73, 7.41], [4.74, 9.9, 1.56], [6.08, 6.86, 2.13], [4.77, 1.8, 9.24], [4.83, 4.88, 10.34], [0.96, 5.75, 9.69], [8.28, 8.14, 5.18]], "O": [[3.85, 10.0, 3.3], [9.46, 9.51, 9.35], [4.22, 7.71, 1.79], [5.5, 0.16, 5.77], [7.71, 1.56, 5.13], [8.79, 3.7, 6.64], [8.79, 9.87, 4.11], [6.17, 3.69, 5.73], [3.35, 8.31, 7.28], [6.88, 8.19, 3.75], [0.03, 4.25, 0.23], [1.78, 6.32, 2.23], [6.37, 5.84, 0.42], [1.97, 8.34, 4.83], [8.06, 6.64, 9.09], [7.98, 3.93, 1.64], [6.84, 8.77, 9.13], [8.99, 1.6, 1.9], [8.82, 6.49, 6.27], [1.28, 3.36, 8.71], [1.43, 8.76, 2.5], [3.0, 9.69, 0.47], [0.96, 0.71, 3.62], [2.92, 1.83, 9.9], [2.35, 5.83, 8.06], [6.24, 2.86, 3.3], [5.09, 1.16, 0.75], [4.43, 4.69, 1.88], [8.52, 9.76, 6.7], [0.92, 5.97, 5.13], [8.26, 4.15, 9.12], [5.89, 5.79, 3.86], [2.67, 4.67, 0.03], [6.39, 8.15, 6.69], [0.78, 1.22, 0.37], [3.98, 4.91, 5.98], [4.91, 0.0, 8.58], [10.43, 3.61, 3.77], [6.54, 8.79, 1.31], [6.52, 0.36, 2.82], [8.94, 9.54, 1.37], [2.56, 10.51, 5.66], [6.7, 5.63, 7.41], [1.35, 3.38, 6.11], [8.15, 6.77, 1.67], [4.34, 2.06, 4.57], [2.73, 4.35, 3.76], [4.86, 6.65, 9.04], [4.64, 3.99, 8.45], [7.53, 1.15, 10.34], [6.09, 3.19, 10.28], [10.04, 6.84, 10.5], [0.35, 8.38, 6.92], [9.43, 1.8, 8.91], [2.26, 7.35, 10.11], [10.28, 0.92, 6.52], [10.34, 5.53, 7.94], [1.87, 3.09, 1.73], [1.37, 10.25, 8.39], [6.82, 1.85, 7.84], [3.69, 2.08, 7.31], [9.7, 7.4, 4.02]], "Sr": [[4.54, 8.04, 5.03], [8.35, 4.88, 3.94]]}}, "density": {"method": "The volume that VASP's r²SCAN+rVV10 gave after the learned potential's quench.", "known_error": "It was 4% from the measured density (root mean square) in 45 oxide glasses and dense films.", "g_per_cm3": 6.24}, "thermal_conductivity": {"method": "Calculated by the harmonic theory of Allen and Feldman, in r²SCAN+rVV10 without spin, by our plane-wave PAW DFT code. That relaxed the cell's atoms again at its volume, to 0.003 eV/Å, and found its force constants by perturbation theory, at 500 eV and Γ. They were interpolated to 4×4×4 wavevectors, with the long-ranged forces of the Born charges. A mode's diffusivity sums its couplings to the others by the heat flux, and we gave that sum's delta function a Gaussian's standard deviation of 1.3 meV, which is four spacings of the lower half of the modes. The modes have Bose–Einstein statistics, and the structure is frozen at every temperature. Anharmonicity, the long free paths of sound waves, any electrons' heat and a film's interfaces are left out.", "known_error": "It usually reads low, and it failed its check on films. For about 55 bulk oxide glasses at room temperature, it gave a median 0.8 of the measured value, and 0.65 to 1.1 for eight in ten. About a quarter of those were measured as diffusivities, which we multiplied by our own heat capacities. For 19 oxide and nitride films the median was 0.8 too, but that range was 0.5 to 1.6, and it predicted the changes between one laboratory's films no better than assuming none. In–Zn and In–Ga–Zn oxides read 0.45 to 0.75, and no oxide of Hf or Zr could be checked. Other temperatures are nearly unchecked, and the cold values can be much lower still, as Si₃N₄'s was at 100 K.", "at_300_k_w_per_m_k": 0.892, "along_x_y_and_z_at_300_k_w_per_m_k": [0.896, 0.931, 0.848], "by_temperature_w_per_m_k": {"100 K": 0.376, "150 K": 0.559, "200 K": 0.703, "250 K": 0.812, "300 K": 0.892, "400 K": 0.995, "500 K": 1.05, "600 K": 1.09}}, "dielectric_response": {"method": "Perturbation theory in r²SCAN+rVV10 by our DFT code, on a shifted 2×2×2 mesh, with the ions' part from the harmonic modes at Γ. One soft mode can dominate that part in a cell.", "known_error": "These weren't themselves checked against measurements. In 356 oxide cells both constants were a median 2% above those of a method in VASP, whose static constant erred by about 25% against measured oxides. That one was 1.6 to 1.8 times too high for five of nine films with much La or Zr, and only 0.4 to 0.6 of the four highest measured constants, those of Nb₂O₅, SrTa₂O₆, LaLuO₃ and a bismuth borate.", "electronic_dielectric_constant": 3.51, "static_dielectric_constant": 14.4, "mean_born_charges_e": {"Al": 2.89, "Hf": 4.65, "O": -2.14, "Sr": 2.61}}, "run_times": ["r²SCAN+rVV10 relaxation, perturbation theory with a field and Allen–Feldman sums in our DFT code (99 atoms): 560 s on 16 vCPUs (AMD EPYC)."]}